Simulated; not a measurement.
{"material": "amorphous SiO₂/largely crystalline HfO₂ with an oxide layer of Zr, at 3.6×10¹⁴ cations/cm²", "family": "thinner and thicker dipole layers between amorphous silica and largely crystalline hafnia", "design": {"dopant": "Zr", "codopant": null, "share": 50, "cations": 4}, "added_cations_1e14_per_cm2": {"Zr": 3.63}, "method": "Learned potentials made this structure. NEP89 quenched the two films, and PET-MAD relaxed them, and then, with every mass set to 25 u, melted the middle of the stack at 5000 K, held it at 3200 K for 4.5 ps, cooled it to 1400 K in 9 ps and then to 100 K, and relaxed it. r²SCAN at 500 eV (PAW, Γ point, dipole correction) then relaxed it for up to 12 steps, towards 0.12 eV/Å. Atoms tagged 0 stayed where the potentials put them, and those tagged 2 moved as one body. The undoped stacks' and crystalline oxides' values were calculated beforehand in the DFT code, with the same PAW files. A threshold shift is the vacuum step of a blank, which is the same stack with a layer of HfO₂, less this stack's. The blank's layer has as many cations as this one. What HSE06 adds to the blank is taken from a blank with eight. No cell was tested for whether bonds still join the silica to the hafnia.", "check_against_measurements": "At this dose the method failed its check. With La, Al and Y, mean shifts from the blank were 0.165 V off, where predicting no shift gives 0.166, though the three came out in the measured order. From the stack with no layer, which wasn't the check's zero, they were 0.05 V off. The measured values were interpolated or scaled from other doses, and the other elements and quantities are unchecked at this one. No measured shift was compared for Zr.", "limits": "There is no silicon channel, gate metal or fixed charge, and the layer was put at the interface by hand. The potentials have no explicit long-range electrostatics. PET-MAD's energies favour large dipoles more than r²SCAN's do, so it probably exaggerates differences between layers. The slab's free faces can set its gap. The melt's height is fixed by an assumed volume for each oxide, which the added thickness mostly repeats.", "note": "This is one small glass. Its step scatters from glass to glass by 0.6 to 1.2 V, depending on the layer, so only the mean of many is a prediction. A state's shares are as the DFT code divides it among the atoms, and another division would give other shares.", "zero_of_the_shifts": "The blank only adds HfO₂ to HfO₂, which should shift nothing, yet its vacuum step lies 0.21 ± 0.05 V from that of the stack with no layer, for an unknown cause. So the zero of these shifts is unsure by about that much, and those from the blank were mostly more negative than the measured ones. This layer's mean shift is negative from the blank and positive from the stack with no layer, so the calculation doesn't show which way it moves a threshold.", "threshold_shift_of_all_cells_V": {"mean": -0.005, "standard_error": 0.066, "cells": 126, "mean_from_the_stack_with_no_layer": 0.207}, "r2SCAN": {"vacuum_step_hafnia_less_silica_eV": -1.647, "slab_gap_eV": 4.403, "highest_filled_state_shares": {"O": 0.95, "Si": 0.0, "Hf": 0.04, "Zr": 0.0}, "lowest_empty_state_shares": {"O": 0.41, "Si": 0.0, "Hf": 0.49, "Zr": 0.09}, "threshold_shift_V": -0.055, "largest_force_left_eV_per_angstrom": 0.11, "dopants": {"Zr": {"effective_coordination_number": 5.51, "oxygen_bond_angstrom": 2.088, "share_of_its_oxygens_on_Si": 0.4, "share_of_its_oxygens_on_Hf": 0.75}}, "Si_O_Si_bridges": 40, "oxygens_on_one_Si": 16, "O_O_bonds": 0}, "structure_from_the_learned_potentials": {"cell_angstrom": [10.5, 10.5, 28.0], "elements": "O Si Si O O Si Si O O Si O O Si O O O O O Si O O O O O O O O O Si O O Si O O O Si Si O O O Si O O O Si O O Si O O Si Si Si O Si O O O O Si O O Si Si Si O Si Si O O O O O O Hf O Hf Hf O O O O Hf Hf O Hf O O O O O O Hf Hf O O Hf Hf O O Hf O O Hf Hf O O O O Hf Hf O O Hf O O Hf O O O O O Hf O O Hf O Hf O Hf O O O O Hf O O O Hf O O O O Hf O Zr Zr O O O O Zr Zr O O O", "tags": "011101000001011010001111010101010000000011110111101000111001010111011001112211222121221112221211221122122221111211211122121212111222221211221121111111111111", "positions_angstrom": [[0.079, 10.281, 7.77], [7.173, 5.783, 13.887], [6.804, 5.721, 10.849], [7.559, 5.677, 12.289], [1.404, 2.57, 7.566], [6.368, 2.89, 9.205], [5.028, 10.358, 7.134], [2.867, 2.865, 5.456], [10.083, 4.404, 7.789], [9.795, 4.608, 6.178], [2.537, 8.238, 8.538], [6.74, 4.276, 10.027], [1.362, 2.436, 5.944], [0.811, 8.562, 13.072], [6.354, 2.583, 14.927], [9.0, 10.304, 5.611], [7.536, 6.907, 9.989], [5.268, 10.115, 8.713], [1.043, 3.939, 8.366], [8.203, 4.44, 5.827], [0.944, 9.383, 10.017], [9.095, 8.194, 11.686], [2.421, 1.134, 9.58], [1.549, 8.856, 16.723], [4.459, 1.349, 6.83], [1.751, 0.494, 11.909], [0.972, 0.906, 5.554], [6.754, 9.407, 10.846], [0.024, 10.211, 6.132], [1.285, 3.91, 9.994], [4.045, 9.175, 6.601], [4.922, 1.859, 15.003], [6.815, 3.069, 7.61], [0.403, 8.743, 5.611], [2.076, 5.134, 7.971], [9.358, 0.05, 8.822], [3.682, 5.298, 8.193], [0.218, 3.483, 5.418], [10.279, 6.094, 5.728], [7.656, 1.917, 5.491], [2.649, 4.36, 10.829], [1.604, 0.093, 18.68], [5.356, 6.341, 11.204], [4.597, 0.53, 11.028], [0.621, 7.326, 6.351], [3.695, 5.111, 9.797], [3.728, 2.972, 15.095], [5.95, 0.124, 10.122], [8.726, 9.148, 9.267], [2.228, 7.192, 6.14], [0.002, 1.931, 15.455], [4.264, 2.882, 6.302], [7.805, 0.562, 6.356], [8.265, 0.832, 7.901], [1.169, 0.429, 10.4], [6.896, 1.48, 9.948], [2.647, 5.301, 12.141], [6.435, 10.212, 6.352], [4.238, 3.925, 7.559], [0.059, 7.503, 12.044], [4.31, 6.599, 7.439], [0.778, 7.065, 10.582], [3.308, 7.849, 7.149], [3.72, 1.767, 10.324], [1.077, 7.979, 9.233], [10.138, 0.953, 9.981], [7.058, 3.302, 6.039], [8.01, 8.381, 10.497], [1.506, 4.121, 18.029], [5.545, 3.432, 5.422], [0.199, 7.421, 7.936], [4.789, 2.481, 9.351], [9.072, 2.037, 16.247], [2.375, 10.22, 14.876], [4.092, 3.691, 21.057], [0.21, 3.694, 22.531], [5.64, 8.94, 18.338], [2.867, 7.2, 17.19], [5.508, 5.446, 20.574], [2.978, 5.441, 20.769], [2.652, 0.19, 22.579], [7.076, 9.301, 16.795], [6.756, 1.94, 22.157], [0.464, 9.316, 14.935], [8.229, 5.441, 20.769], [6.757, 8.939, 22.157], [0.997, 1.461, 16.66], [7.461, 7.056, 14.867], [7.029, 2.24, 17.617], [7.901, 7.189, 22.581], [5.461, 3.694, 22.529], [5.505, 1.944, 20.572], [0.299, 8.986, 18.42], [1.507, 8.938, 22.158], [4.83, 1.019, 16.435], [9.548, 9.417, 16.765], [1.507, 5.44, 22.159], [4.093, 7.191, 21.058], [9.522, 0.219, 18.931], [5.546, 5.596, 13.928], [1.507, 1.94, 22.157], [0.211, 0.194, 22.53], [1.756, 5.858, 15.721], [9.344, 3.691, 21.057], [9.343, 7.192, 21.057], [0.21, 7.195, 22.533], [0.256, 1.945, 20.573], [4.714, 3.709, 18.989], [9.777, 3.584, 18.973], [4.198, 6.412, 12.724], [5.434, 5.534, 18.4], [2.979, 8.94, 20.769], [4.104, 8.829, 16.928], [7.615, 3.526, 16.092], [7.902, 0.19, 22.58], [4.224, 7.217, 18.89], [8.116, 0.439, 17.516], [9.432, 7.34, 18.753], [2.652, 7.188, 22.582], [2.978, 1.942, 20.768], [3.903, 5.441, 16.995], [8.228, 8.941, 20.769], [1.055, 2.139, 18.624], [2.653, 3.69, 22.582], [3.037, 2.15, 17.808], [9.342, 0.192, 21.056], [6.672, 0.147, 18.856], [5.236, 1.816, 18.433], [9.354, 5.448, 16.754], [4.092, 0.192, 21.056], [5.46, 0.195, 22.53], [0.258, 5.445, 20.575], [8.229, 1.942, 20.767], [5.46, 7.194, 22.532], [8.254, 7.593, 16.634], [0.257, 8.944, 20.573], [0.56, 3.448, 15.09], [4.204, 0.062, 18.881], [6.757, 5.44, 22.158], [5.507, 8.944, 20.574], [6.731, 7.191, 18.12], [6.598, 4.844, 17.019], [7.903, 3.69, 22.582], [10.468, 5.431, 18.44], [3.813, 8.304, 12.953], [2.918, 0.116, 17.022], [10.342, 5.571, 14.816], [8.265, 4.67, 14.477], [1.42, 7.045, 18.497], [10.404, 6.142, 12.921], [10.02, 7.502, 15.313], [2.582, 3.999, 16.294], [3.211, 10.187, 13.067], [10.333, 0.679, 14.463], [4.636, 0.855, 13.781], [3.284, 2.94, 11.345]]}, "structure_after_r2SCAN": {"cell_angstrom": [10.5, 10.5, 28.0], "elements": "O Si Si O O Si Si O O Si O O Si O O O O O Si O O O O O O O O O Si O O Si O O O Si Si O O O Si O O O Si O O Si O O Si Si Si O Si O O O O Si O O Si Si Si O Si Si O O O O O O Hf O Hf Hf O O O O Hf Hf O Hf O O O O O O Hf Hf O O Hf Hf O O Hf O O Hf Hf O O O O Hf Hf O O Hf O O Hf O O O O O Hf O O Hf O Hf O Hf O O O O Hf O O O Hf O O O O Hf O Zr Zr O O O O Zr Zr O O O", "tags": "011101000001011010001111010101010000000011110111101000111001010111011001112211222121221112221211221122122221111211211122121212111222221211221121111111111111", "positions_angstrom": [[0.079, 10.281, 7.77], [6.844, 5.523, 13.645], [6.76, 5.756, 10.65], [7.425, 5.664, 12.126], [1.404, 2.57, 7.566], [6.331, 2.856, 9.181], [5.028, 10.358, 7.134], [2.867, 2.865, 5.456], [10.083, 4.404, 7.789], [9.795, 4.608, 6.178], [2.537, 8.238, 8.538], [6.669, 4.277, 9.932], [1.362, 2.436, 5.944], [0.716, 8.313, 13.007], [5.925, 2.367, 14.772], [9.0, 10.304, 5.611], [7.601, 6.878, 9.812], [5.268, 10.115, 8.713], [1.043, 3.939, 8.366], [8.203, 4.44, 5.827], [0.911, 9.345, 10.023], [9.05, 8.079, 11.619], [2.41, 1.049, 9.579], [1.044, 8.526, 16.54], [4.459, 1.349, 6.83], [1.572, 0.483, 11.907], [0.972, 0.906, 5.554], [6.77, 9.366, 10.8], [0.024, 10.211, 6.132], [1.209, 3.818, 9.974], [4.045, 9.175, 6.601], [4.511, 1.616, 14.838], [6.815, 3.069, 7.61], [0.403, 8.743, 5.611], [2.076, 5.134, 7.971], [9.358, 0.05, 8.822], [3.682, 5.298, 8.193], [0.218, 3.483, 5.418], [10.279, 6.094, 5.728], [7.656, 1.917, 5.491], [2.559, 4.233, 10.804], [1.087, -0.249, 18.518], [5.351, 6.504, 10.882], [4.602, 0.478, 11.001], [0.621, 7.326, 6.351], [3.63, 5.052, 9.819], [3.299, 2.707, 14.908], [5.95, 0.099, 10.122], [8.744, 9.137, 9.228], [2.228, 7.192, 6.14], [-0.498, 1.556, 15.21], [4.264, 2.882, 6.302], [7.805, 0.562, 6.356], [8.265, 0.832, 7.901], [1.118, 0.406, 10.373], [6.88, 1.468, 9.943], [2.443, 5.188, 12.082], [6.435, 10.212, 6.352], [4.238, 3.925, 7.559], [-0.032, 7.294, 11.944], [4.31, 6.599, 7.439], [0.767, 6.982, 10.511], [3.308, 7.849, 7.149], [3.718, 1.686, 10.313], [1.073, 7.961, 9.22], [10.11, 0.957, 9.966], [7.058, 3.302, 6.039], [8.004, 8.339, 10.412], [0.991, 3.748, 17.892], [5.545, 3.432, 5.422], [0.199, 7.421, 7.936], [4.755, 2.446, 9.334], [8.538, 1.667, 15.935], [1.928, 9.987, 14.791], [3.505, 3.35, 20.797], [-0.377, 3.353, 22.272], [5.113, 8.625, 18.095], [2.334, 6.864, 17.0], [4.92, 5.105, 20.314], [2.391, 5.1, 20.509], [2.065, -0.151, 22.32], [6.558, 8.97, 16.569], [6.168, 1.599, 21.898], [0.007, 9.021, 14.792], [7.642, 5.101, 20.51], [6.169, 8.599, 21.898], [0.36, 0.967, 16.475], [6.989, 6.737, 14.712], [6.575, 1.962, 17.42], [7.314, 6.849, 22.321], [4.874, 3.353, 22.27], [4.918, 1.603, 20.312], [-0.224, 8.669, 18.196], [0.92, 8.598, 21.899], [4.376, 0.738, 16.247], [9.033, 9.086, 16.533], [0.919, 5.099, 21.9], [3.506, 6.85, 20.799], [8.988, -0.084, 18.672], [5.243, 5.282, 13.512], [0.919, 1.599, 21.898], [-0.376, -0.147, 22.271], [1.168, 5.494, 15.676], [8.757, 3.35, 20.798], [8.756, 6.852, 20.798], [-0.377, 6.855, 22.274], [-0.331, 1.604, 20.314], [4.152, 3.371, 18.711], [9.192, 3.25, 18.696], [4.069, 6.302, 12.319], [4.894, 5.203, 18.157], [2.392, 8.599, 20.51], [3.586, 8.494, 16.704], [7.225, 3.291, 15.93], [7.315, -0.151, 22.32], [3.675, 6.882, 18.655], [7.593, 0.127, 17.242], [8.891, 7.0, 18.455], [2.064, 6.847, 22.322], [2.391, 1.602, 20.508], [3.398, 5.127, 16.746], [7.641, 8.601, 20.51], [0.448, 1.764, 18.381], [2.065, 3.349, 22.323], [2.44, 1.825, 17.487], [8.755, -0.149, 20.796], [6.156, -0.159, 18.601], [4.774, 1.504, 18.187], [8.83, 5.039, 16.506], [3.504, -0.149, 20.797], [4.873, -0.146, 22.27], [-0.33, 5.105, 20.315], [7.642, 1.601, 20.508], [4.873, 6.853, 22.273], [7.745, 7.278, 16.469], [-0.33, 8.603, 20.314], [0.131, 3.059, 14.935], [3.687, -0.237, 18.639], [6.17, 5.099, 21.899], [4.92, 8.603, 20.315], [6.189, 6.882, 17.913], [6.112, 4.554, 16.822], [7.315, 3.349, 22.322], [9.967, 5.075, 18.176], [3.619, 8.104, 12.81], [2.411, -0.199, 16.84], [9.914, 5.262, 14.591], [7.866, 4.356, 14.215], [0.888, 6.727, 18.314], [10.232, 5.898, 12.733], [9.552, 7.18, 15.072], [2.103, 3.619, 16.144], [2.827, 9.9, 13.036], [9.871, 0.332, 14.176], [4.262, 0.575, 13.647], [3.236, 2.849, 11.326]]}, "run_times": ["melt and quench of 2 cells with the learned potential PET-MAD, 64 runs (156 atoms): 1,876 to 5,556 s each on 4 vCPUs (AMD EPYC, Intel Xeon).", "r²SCAN relaxation, 128 runs (156 atoms): 100 to 693 s each on 16 vCPUs (AMD EPYC, Intel Xeon).", "HSE06 single point, 4 runs (156 atoms): 367 to 879 s each on 16 vCPUs (AMD EPYC, Intel Xeon)."]}